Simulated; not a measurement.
{"formula": "TbGa", "space_group": "Cmcm", "property": "Bader charges", "method": {"name": "r²SCAN, with Bader's analysis of the density", "program": "our DFT code", "known_error": "In our tests on ten compounds of lanthanides with 4f in the core, our DFT code's charge on the lanthanide was 0.03 to 0.08 e higher than VASP's, and no other element's differed by more."}, "notes": ["A Bader charge is not an oxidation state: in a salt it's usually smaller, and in an alloy it also counts how the atoms share the space.", "Our own script averages the atoms' charges, and gives any maximum of the density on a bond between two like atoms of a non-metal or metalloid to those atoms.", "Electrons between the atoms, as in an electride, count as an atom's unless the density has a maximum there.", "The remaining notes are on the crystal's structure and ground state.", "Tb is calculated as trivalent, with its 4f electrons held in the core, so their moment and levels are left out. Its PAW file is pslibrary's, regenerated with an added f projector that was set by agreement with VASP."], "caution": "The crystal's structure or ground state is in some doubt; see the notes after the results.", "structure": {"cell": {"a": 4.334, "b": 10.894, "c": 4.069}, "sites": [["Tb", "4c", 0, 0.1392, 0.25], ["Ga", "4c", 0, 0.4261, 0.25]], "relaxed_in": "r²SCAN", "starting_structure": "a measured one from the Crystallography Open Database"}, "values": {"mean_charges_e": {"Tb": 1.42, "Ga": -1.42}, "mean_basin_volumes_Å3": {"Tb": 20.1, "Ga": 28.0}}, "ground_state": {"method": "r²SCAN", "program": "our DFT code", "energy_above_hull_meV_per_atom": 0, "magnetic_order_without_4f_moments": "ferromagnetic"}, "notes_on_the_results": {"notes": ["The remaining notes are on the crystal's structure and ground state.", "DFT often gives a metal weak moments, outside its 4f shells, that the real one lacks, so this one's may not be real."]}, "run_times": {"this_property": ["Our DFT code, r²SCAN single point with Bader charges (4 atoms, 2,160 k-points, spin-polarised): 31 s on 16 vCPUs (AMD EPYC)."]}}